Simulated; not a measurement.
{"formula": "Fr2NaYF6", "space_group": "Fm-3m", "property": "band gap", "method": {"name": "HSE06, without phonons or spin–orbit coupling, but for the values that name the coupling", "program": "dft"}, "notes": ["The change that spin–orbit coupling makes to the gap is from HSE06 made self-consistent with it.", "Coordinates of k are in the reciprocal axes of the conventional cell.", "The remaining notes are on the crystal's structure and ground state.", "Nearly all the compounds of Fr from which the hull is built are copies of like elements' compounds, so a missing competing phase is likelier than usual."], "structure": {"cell": {"a": 9.142}, "sites": [["Fr", "8c", 0.25, 0.25, 0.25], ["Na", "4a", 0, 0, 0], ["Y", "4b", 0.5, 0.5, 0.5], ["F", "24e", 0.2611, 0, 0]], "relaxed_in": "r²SCAN", "starting_structure": "a guess, made by putting other elements into another crystal's structure, with its cell estimated from like compounds, by learned potentials and a fit to DFT's volumes"}, "values": {"band_gap_eV": 8.58, "gap_type": "direct", "valence_top_at": "Γ", "conduction_bottom_at": "Γ", "least_direct_gap_eV": 8.58, "band_gap_with_spin_orbit_eV": 8.05, "least_direct_gap_with_spin_orbit_eV": 8.05}, "ground_state": {"method": "r²SCAN", "program": "dft", "energy_above_hull_meV_per_atom": 0, "band_gap_eV": 7.5, "band_gap_with_spin_orbit_eV": 7.16, "magnetic_order": "none"}, "notes_on_the_results": {"notes": ["The valence bands are as high at a point near k = (0.29, 0.29, 0), to within 0.01 eV."], "on_the_method": {"known_error": "In our tests on 19 halides to which it gave over 6 eV, HSE06 was 2 eV narrower than the measured gap on average."}}, "run_times": {"this_property": ["HSE06 single point with band energies, 2 runs (10 atoms, 3×3×3 k-mesh): 7 s (bands at 1 k-point) and 8 s (bands at 5 k-points) on 16 vCPUs.", "HSE06+SOC single point with band energies (10 atoms, 3×3×3 k-mesh, bands at 1 k-point): 1.7 min on 32 vCPUs (AMD EPYC).", "Together these used 57 vCPU-minutes."]}}